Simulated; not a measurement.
{"formula": "La3IrGa3Ge2", "space_group": "P-62m", "property": "Mössbauer parameters", "of": {"nucleus": "193Ir"}, "method": {"name": "r²SCAN", "program": "dft", "known_error": "These runs use's own PAW data, which differ from the ground state's."}, "notes": ["Spin–orbit coupling is left out, which can move the gradients at and beside Ir. In our tests it moved some heavy elements' by next to nothing, and Bi's in Bi₂Se₃ by over half."], "values": {"sites": {"Ir": {"isomer_shift_mm_per_s": 0.4, "quadrupole_splitting_mm_per_s": 0.45, "Vzz_1e21_V_per_m2": 2.91, "asymmetry": 0, "Vzz_axis": "along c"}}}, "structure": {"cell": {"a": 7.323, "c": 4.351}, "sites": [["La", "3f", 0.4069, 0, 0], ["Ir", "1a", 0, 0, 0], ["Ga", "3g", 0.7812, 0, 0.5], ["Ge", "2d", "1/3", "2/3", 0.5]], "relaxed_in": "r²SCAN", "starting_structure": "a calculated one from the Alexandria database"}, "ground_state": {"method": "r²SCAN", "program": "dft", "energy_above_hull_meV_per_atom": 43, "magnetic_order": "none"}, "notes_on_the_results": {"notes": ["The parameters are for atoms at rest. Velocities are for the γ ray of 73 keV. The splitting has the sign of eQVzz, for the ground level's tabulated quadrupole moment Q of +751 mb (Stone, IAEA, INDC(NDS)-0833, 2021).", "By Löwdin's projections in the DFT code, Ir's d orbitals hold 7.97 electrons, and dxy + dx²−y² − (dxz + dyz)/2 − dz² is +0.20, with z along the axis of Vzz. These counts move charge from anions to cations, so they compare only between sites with like neighbours, and to about 0.03 electron. A positive imbalance makes Vzz more positive, but uneven p orbitals, which aren't counted, often outweigh it.", "The isomer shift is against Ir metal, from the density at the nucleus by a straight line that is fitted to the measured shifts of 7 sites. So few sites make the known error itself unsure, and five of them are complex ions, which we calculated in salts of our own choice."]}, "run_times": {"this_property": ["r²SCAN single point with electric field gradients (9 atoms, 2,299 k-points): 54 s on 4 vCPUs (Intel Xeon).", "r²SCAN single point with electric field gradients on a coarser k-mesh as a check (9 atoms, 1,215 k-points): 46 s on 4 vCPUs (Intel Xeon).", "r²SCAN single point (9 atoms, 588 k-points): 38 s on 4 vCPUs (AMD EPYC).", "Together these used 9.2 vCPU-minutes."]}}